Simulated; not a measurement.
{"formula": "Fe7Ge", "space_group": "I4/mmm", "property": "relaxed structure and formation energy", "method": {"name": "r²SCAN", "program": "dft", "known_error": "On magnetic metals in our tests, it missed measured formation enthalpies by 0.08 eV per atom and volumes by 2% on average. Its competing phases and elements may have used any of our builds. Put on one zero, their energies agreed within 0.13 meV per atom in nine of ten, but about one magnetic run in fifty ended in another state."}, "notes": ["A learned potential took the relaxation's first steps, and DFT finished it. No distortion of lower symmetry was looked for, except any that an order of spins or orbitals brings, so the crystal may be unstable against one.", "The hull is built from a list of measured and predicted phases of these elements, in the same method. Most of those were relaxed by a learned potential and then loosely by DFT, which in a few left the potential's cell as it was.", "In our tests the cohesive energies of 22 transition metals missed by 0.4 eV per atom on average, and a compound carries its elements' errors in proportion.", "The states at the Fermi level are averaged over about 0.1 eV.", "A label such as Fe1 counts that element's sites, in the structure's order.", "The formation energy is relative to ferromagnetic bcc Fe and diamond Ge.", "Our list of phases has no other structure of this formula, so none was compared.", "r²SCAN puts the magnetic metals Cr, Fe and Co too low in energy beside many of their compounds, so one that has been made can seem unstable, most of all where that element is among its competing phases. In our tests, the formation energies of CoSb, Co₂P, Zr₂Co, HfCo₂, FeGe, FeSi and Cr₃Si lay about 0.1 to 0.2 eV per atom above measured ones, but those of Pt's alloys with Cr or Fe (CrPt₃, FePt, FePt₃ and Fe₃Pt) lay about as far below.", "r²SCAN can give a metal moments that are too large, or that the real one lacks, and can choose the wrong order."], "caution": "Some of these results are doubtful; see the notes after them.", "values": {"formation_energy_eV_per_atom": 0.012, "energy_above_hull_meV_per_atom": 66, "cohesive_energy_eV_per_atom": 4.55, "band_gap_eV": 0.0, "states_at_fermi_level_per_eV_per_atom": 0.5, "unenhanced_sommerfeld_coefficient_mJ_per_K2_per_mol_of_atoms": 1.17, "density_g_per_cm3": 7.93, "volume_Å3_per_atom": 12.14, "magnetic_order": "ferromagnetic", "kind_of_order_is_decided_in_this_method": true, "net_moment_μB_per_formula_unit": 18.59, "dimensions_of_bonding": 3, "is_polar": false, "nearest_neighbours_Å": {"Fe–Fe": 2.49, "Fe–Ge": 2.49}, "neighbours": {"Fe1": "4 Ge at 2.49 Å and 8 Fe at 2.61 Å [cuboctahedron]", "Fe2": "12 Fe (4 at 2.49, 4 at 2.63 and 4 at 2.68 Å) [cuboctahedron]", "Fe3": "10 Fe at 2.49 to 2.68 Å and 2 Ge at 2.61 Å [cuboctahedron]", "Ge": "12 Fe (4 at 2.49 and 8 at 2.61 Å) [cuboctahedron]"}, "shortest_distances_of_other_pairs_Å": {"Ge–Ge": 3.52}, "lowest_mixture_of_other_formulas": [{"formula": "Fe9Ge", "space_group": "C2/m", "share_of_atoms": 0.833, "formation_energy_eV_per_atom": -0.05, "structure_is_by_analogy": true}, {"formula": "Fe3Ge", "space_group": "Pm-3m", "share_of_atoms": 0.167, "formation_energy_eV_per_atom": -0.075, "structure_is_from": "the Materials Project"}], "energy_above_that_mixture_meV_per_atom": 66}, "structure": {"cell": {"a": 3.524, "c": 15.64}, "sites": [["Fe", "2a", 0, 0, 0], ["Fe", "4e", 0, 0, 0.2478], ["Fe", "8g", 0, 0.5, 0.1233], ["Ge", "2b", 0, 0, 0.5]], "relaxed_in": "r²SCAN", "before_relaxation": {"source": "a calculated one from the Alexandria database", "space_group": "I4/mmm", "cell": {"a": 3.535, "c": 15.262}, "sites": [["Fe", "2a", 0, 0, 0], ["Fe", "4e", 0, 0, 0.2478], ["Fe", "8g", 0, 0.5, 0.1234], ["Ge", "2b", 0, 0, 0.5]]}}, "notes_on_the_results": {"notes": ["In a separate calculation of its elastic constants at 0 K, a strain lowered the structure's energy, so it came out mechanically unstable. These values are for it undistorted."]}, "run_times": {"relaxation_and_ground_state": ["The learned potential PET-OMat, first guess at the structure, which DFT may not use (8 atoms): 8 s on 4 vCPUs (Intel Xeon).", "r²SCAN single point, 16 runs: from 7 s (8 atoms, 512 k-points, light settings) to 30 s (16 atoms, 256 k-points, spin-polarised, light settings) on 4 vCPUs (AMD EPYC), summing to 4.8 min.", "r²SCAN single point, 9 runs (16 atoms, spin-polarised): from 13 s to 18 s (both of those: 256 k-points, light settings) on 16 vCPUs (AMD EPYC), summing to 2.3 min.", "r²SCAN relaxation, 4 runs (spin-polarised): from 12 s (8 atoms, 512 k-points, 7 steps) to 32 s (16 atoms, 256 k-points, 5 steps) on 16 vCPUs (AMD EPYC), summing to 85 s.", "r²SCAN relaxation (16 atoms, 224 k-points, spin-polarised, 15 steps): 7 s on one H100 GPU.", "r²SCAN single point with band energies (8 atoms, 1,125 k-points, bands at 223 k-points, spin-polarised): 46 s on 4 vCPUs (Intel Xeon 6975P-C).", "Together these used 82 vCPU-minutes and 7 s of an H100."]}}